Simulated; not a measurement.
{"formula": "Cs2CaZn2O4", "space_group": "C2/m", "property": "relaxed structure and formation energy", "method": {"name": "r²SCAN", "program": "dft", "known_error": "On oxides and halides in our tests, it missed measured formation enthalpies by 0.07 eV per atom and volumes by 1% on average. Its competing phases and elements may have used any of our builds. Put on one zero, their energies agreed within 0.13 meV per atom in nine of ten, but about one magnetic run in fifty ended in another state."}, "notes": ["A learned potential took the relaxation's first steps, and DFT finished it. No distortion of lower symmetry was looked for, except any that an order of spins or orbitals brings, so the crystal may be unstable against one.", "The hull is built from a list of measured and predicted phases of these elements, in the same method. Most of those were relaxed by a learned potential and then loosely by DFT, which in a few left the potential's cell as it was.", "A label such as O1 counts that element's sites, in the structure's order.", "The formation energy is relative to bcc Cs, fcc Ca, hcp Zn and O₂ molecules.", "Our list of phases has no other structure of this formula, so none was compared.", "The gap in r²SCAN is typically 20 to 30% too narrow, by our tests."], "structure": {"cell": {"a": 13.616, "b": 3.559, "c": 6.827, "beta": 107.58}, "sites": [["Cs", "4i", 0.1309, 0, 0.53], ["Ca", "2a", 0, 0, 0], ["Zn", "4i", 0.3292, 0, 0.027], ["O", "4i", 0.2001, 0, 0.1232], ["O", "4i", 0.468, 0, 0.2029]], "relaxed_in": "r²SCAN", "before_relaxation": {"source": "a calculated one from the Alexandria database", "space_group": "C2/m", "cell": {"a": 13.866, "b": 3.596, "c": 6.915, "beta": 107.17}, "sites": [["Cs", "4i", 0.1302, 0, 0.5315], ["Ca", "2a", 0, 0, 0], ["Zn", "4i", 0.3288, 0, 0.0258], ["O", "4i", 0.2008, 0, 0.1277], ["O", "4i", 0.4671, 0, 0.2011]]}}, "values": {"formation_energy_eV_per_atom": -1.845, "energy_above_hull_meV_per_atom": 32, "cohesive_energy_eV_per_atom": 3.82, "band_gap_eV": 2.78, "gap_is_direct": true, "least_direct_gap_eV": 2.78, "density_g_per_cm3": 5.27, "volume_Å3_per_atom": 17.53, "magnetic_order": "none", "dimensions_of_bonding": 3, "is_polar": false, "nearest_neighbours_Å": {"Zn–O": 1.91, "Ca–O": 2.37, "Cs–O": 3.13}, "neighbours": {"Cs": "7 O at 3.13 to 3.28 Å [1 more O at 3.87 Å]", "Ca": "6 O (4 at 2.37 and 2 at 2.60 Å) [CaO₆ octahedron, angles 80 to 100°]", "Zn": "4 O (1 at 1.91, 2 at 2.03 and 1 at 2.05 Å) and 2 Zn at 2.73 Å [ZnO₄, with angles of 96, 109, 122 and 125°]", "O1": "3 Zn (2 at 2.03 and 1 at 2.05 Å), 1 Ca at 2.60 Å and 3 Cs (1 at 3.19 and 2 at 3.28 Å)", "O2": "1 Zn at 1.91 Å, 2 Ca at 2.37 Å and 4 Cs (2 at 3.13 and 2 at 3.18 Å)"}, "shortest_distances_of_other_pairs_Å": {"Ca–Zn": 2.98, "Cs–Zn": 3.41, "Cs–Cs": 3.46, "Cs–Ca": 3.52, "Ca–Ca": 3.56}, "lowest_mixture_of_other_formulas": [{"formula": "Cs2Zn3O4", "space_group": "Ibam", "share_of_atoms": 0.5, "formation_energy_eV_per_atom": -1.529, "structure_is_from": "OQMD"}, {"formula": "Cs2ZnO2", "space_group": "P2_1/c", "share_of_atoms": 0.278, "formation_energy_eV_per_atom": -1.434, "structure_is_from": "the Materials Project"}, {"formula": "CaO", "space_group": "Fm-3m", "share_of_atoms": 0.222, "formation_energy_eV_per_atom": -3.219, "structure_is_from": "the Materials Project"}], "energy_above_that_mixture_meV_per_atom": 32}, "notes_on_the_results": {"notes": ["Through its 6 O, Ca shares edges with 2 Ca and 4 Zn, and corners with 2 Zn. Through its 4 O, Zn shares edges with 2 Ca and 2 Zn, and corners with 1 Ca and 2 Zn (Zn–O–Zn 122°). That count leaves out Cs.", "No moments survive from a start with parallel spins.", "The band gap is direct, at Γ."]}, "run_times": {"relaxation_and_ground_state": ["The learned potential PET-MAD, first guess at the structure, which DFT may not use (9 atoms): 10 s on 4 vCPUs (Intel Xeon).", "r²SCAN single point, 2 runs (9 atoms): 13 s (64 k-points, spin-polarised) and 16 s (270 k-points) on 4 vCPUs (Intel Xeon).", "r²SCAN relaxation (9 atoms, 64 k-points, 5 steps): 12 s on 4 vCPUs (Intel Xeon).", "r²SCAN single point with band energies, 2 runs (9 atoms, 60 k-points): 8 s (bands at 5 k-points) and 29 s (bands at 112 k-points) on 4 vCPUs (Intel Xeon).", "Together these used 5.9 vCPU-minutes."]}}